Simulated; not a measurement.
{"series": "Cl in place of O, in a stack of amorphous HfO₂ between TiN(001) electrodes, by its depth", "what_changes": "its depth", "about": "These values are gathered from the members' own records, and the series may have further members that aren't given here. A pair of members is compared in the methods that have both. The methods disagree on it if two put it in opposite orders, each by more than any stated margin, and it's otherwise too close to tell if one is within that margin. Signs are counted likewise. A percentage is null where the mean size is within the margin. Agreement between methods doesn't show that they're right.", "quantities": [{"quantity": "the formation energy at the electrode's Fermi level, with atoms from their elements, in eV", "methods_and_checks": ["Plane-wave PAW DFT, with waves that fade out about a cutoff of 510 eV and end at 561, a shifted 2×2×1 k-mesh and 0.2 eV of Gaussian smearing, extrapolated to none. The meta-GGA r²SCAN relaxed all the atoms, and so did the screened hybrid HSE06 for a defect that was put over 3.5 Å into the oxide. The other values, with the meta-GGA LAK's and the GGA PBEsol's, are single points on r²SCAN's structures. Each functional's last run had a search for lower electronic states, and a free spin unless a note says otherwise. A hybrid gives the oxide the widest gap of these, and is the least suited to the metal. Against 10 measured barriers for electrons, in stacks with stoichiometric interfaces, HSE06 was 1.34 eV off on average (42% of their size), mostly too low. That failed our check, as it did no better between like cases than predicting no change. Against 8 measured barriers for electrons, in stacks with oxidised interfaces, HSE06 was 0.80 eV off on average (25% of their size), mostly too low. That failed our check, as it did no better between like cases than predicting no change. A defect's shift of the barrier had the measured sign in 9 of 9 cases in HSE06, as a median over sites, though 7 of those medians were under 0.1 eV. No formation energy or size of a shift was checked. The members also differ in their sites' own bonding. The cell is neutral, so any charge on the defect comes from the electrodes, whose Fermi level sets it. Every value is for this cell's 8.6 × 10¹³ defects per cm², with no correction to a lone defect. Inside the oxide that density favours smaller charges, lowers a positive defect's levels and raises a negative one's. No value has vibrations or temperature. "], "members": [{"member": "2.4 Å from the electrode's outer plane at interface 1, where O150 had two Hf and one Ti", "note": "In r²SCAN the bonding also changed over 5 Å from the defect (6 bonds), which is particular to this model, and the bands' shifts include that dipole.", "HSE06": 4.6, "LAK": 5.16, "r²SCAN": 4.62, "PBEsol": 4.07}, {"member": "8.5 Å from the electrode's outer plane at interface 1, in the amorphous HfO₂, where O250 had three Hf", "note": "Its charge state is +1 in HSE06, LAK and r²SCAN. In r²SCAN the bonding also changed over 5 Å from the defect (Hf213–O267 and Ti125–O144), which is particular to this model, and the bands' shifts include that dipole.", "HSE06": 4.82, "LAK": 5.25, "r²SCAN": 4.77}], "agreement": {"margin": 0.05, "all methods": {"on_each_member's_sign": {"agree": 2, "disagree": 0}, "on_each_pair's_order": {"agree": 1, "disagree": 0}}, "LAK against HSE06": {"on_each_member's_sign": {"agree": 2, "disagree": 0}, "on_each_pair's_order": {"agree": 1, "disagree": 0}, "mean_difference": 0.495, "mean_absolute_difference_as_percent_of_the_mean_size": 10.5, "mean_absolute_difference_in_changes_between_members_as_percent_of_their_mean_size": 59.1}, "r²SCAN against HSE06": {"on_each_member's_sign": {"agree": 2, "disagree": 0}, "on_each_pair's_order": {"agree": 1, "disagree": 0}, "mean_difference": -0.015, "mean_absolute_difference_as_percent_of_the_mean_size": 0.7, "mean_absolute_difference_in_changes_between_members_as_percent_of_their_mean_size": 31.8}}}]}